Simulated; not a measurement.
{"formula": "Na3CeCr2Se6", "space_group": "C2/m", "property": "electric field gradients and quadrupole couplings", "method": {"name": "r²SCAN", "program": "dft", "known_error": "In our tests on 74 crystals, none a known magnet or with a U, 83 quadrupole couplings lay typically 10% from the measured ones, but small ones can be far off, and in four salts with nearly degenerate d orbitals Fe's Mössbauer splittings were mostly 1.6 to 3 times too large."}, "notes": ["The gradients are for atoms at rest. Vzz is the tensor's principal value of largest size. A coupling is the size of eQVzz/h, for the isotope's tabulated quadrupole moment Q (Stone, IAEA, INDC(NDS)-0833, 2021). A site's number counts its element's sites in the structure's order.", "Spin–orbit coupling is left out, which can move the gradients at and beside Ce. In our tests it moved some heavy elements' by next to nothing, and Bi's in Bi₂Se₃ by over half.", "The gradients are those of the magnetic state, whose order, uneven filling of the orbitals or slight distortion can give a site a gradient or an asymmetry that the structure's symmetry forbids. Where it makes a site's atoms differ, the largest is given. An NQR line leaves out the hyperfine field of that order, which would split it.", "The remaining notes are on the crystal's structure and ground state.", "r²SCAN leaves the 4f electron of trivalent Ce at the Fermi level, which can make an insulator a metal. A partly filled 4f shell has several states in r²SCAN, and a calculation can end in one that is up to 0.1 eV per atom above the lowest.", "Without a U, r²SCAN can turn an insulating sulfide or selenide with moments into a metal, as r²SCAN did GaV₄S₈ in our tests, though most such metals had no gap in HSE06 either.", "r²SCAN can give a metal moments that are too large, or that the real one lacks, and can choose the wrong order."], "caution": "Some of these results are doubtful; see the notes after them.", "values": {"sites": {"Na1": {"Vzz_1e21_V_per_m2": -1.15, "asymmetry": 0.02, "Vzz_axis": "towards a neighbouring Se", "isotope": "23Na", "quadrupole_coupling_size_MHz": 2.89, "highest_NQR_line_MHz": 1.44}, "Na2": {"Vzz_1e21_V_per_m2": 0.63, "asymmetry": 0.92, "Vzz_axis": "at 87° to its shortest bond (to Se)", "isotope": "23Na", "quadrupole_coupling_size_MHz": 1.58, "highest_NQR_line_MHz": 0.897}, "Ce": {"Vzz_1e21_V_per_m2": null}, "Cr": {"Vzz_1e21_V_per_m2": -0.17, "asymmetry": 0.35, "isotope": "53Cr", "quadrupole_coupling_size_MHz": 0.616, "highest_NQR_line_MHz": 0.314}, "Se1": {"Vzz_1e21_V_per_m2": -14.3, "asymmetry": 0.22}, "Se2": {"Vzz_1e21_V_per_m2": -14.6, "asymmetry": 0.26}}}, "structure": {"cell": {"a": 6.786, "b": 11.791, "c": 7.298, "beta": 108.51}, "sites": [["Na", "2a", 0, 0, 0], ["Na", "4g", 0, 0.3409, 0], ["Ce", "2d", 0, 0.5, 0.5], ["Cr", "4h", 0, 0.1678, 0.5], ["Se", "4i", 0.2037, 0, 0.7152], ["Se", "8j", 0.2423, 0.1848, 0.2856]], "relaxed_in": "r²SCAN", "starting_structure": "a calculated one from the Alexandria database"}, "ground_state": {"method": "r²SCAN", "program": "dft", "energy_above_hull_meV_per_atom": 54, "magnetic_order": "ferromagnetic", "kind_of_order_is_decided_in_this_method": false}, "notes_on_the_results": {"notes": ["In 10²¹ V/m², Vzz comes out as +5.44 (asymmetry 0.17) at Ce. That isn't given as a value, since the f shell may be partly filled, and this calculation can't be relied on for which of its orbitals are filled.", "At Cr, Se1 and Se2, a coarser mesh of k-points may change the gradient by up to a quarter, or by 0.04 × 10²¹ V/m² where it is small.", "Where the asymmetry is near 1, Vzz's sign and axis say little.", "The remaining notes are on the crystal's structure and ground state.", "The magnetic order is undecided, since the lowest states are too close to rank with confidence.", "The ground state's Fermi level lies about 0.1 eV above a gap of about 1.1 eV, with 1 electron between them for every 12 atoms."]}, "run_times": {"this_property": ["r²SCAN single point with electric field gradients, 3 runs (12 atoms, spin-polarised): from 3.2 min (360 k-points) to 8.2 min (800 k-points) on 16 vCPUs (Intel Xeon), summing to 18 min."]}}